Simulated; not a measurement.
{"formula": "NiRh2Te4", "space_group": "Fd-3m", "property": "optical response and colour of a metal", "method": {"name": "r²SCAN", "program": "dft", "known_error": "In our tests on 21 metals, its reflectance near 633 nm missed the measured one by 4 percentage points in the median, but by 19 to 28 in copper, TiN and AuAl₂, and in an earlier test by 38 in VN."}, "notes": ["The spectrum is that of independent particles, without local fields or spin–orbit coupling. The free electrons' damping isn't calculated, but taken as 0.1 eV. The transitions between bands are smeared by 0.1 eV, and their lifetimes, which would smooth peaks and dips, are left out.", "A reflectance is a flat surface's at normal incidence, and the colour is that of its mirror reflection in daylight. They and ε are means over polarisations. The film is free-standing and has that mean ε, and the sunlight is AM1.5G. The sphere is far smaller than the wavelength, and a value for a range is a mean over photon energy. The dip is the lowest clear local minimum from 390 to 750 nm, and its place is only rough.", "The lowest plasmon is taken as the first energy at which ε₁ rises through zero with an ε₂ under 2, or under 5 if that zero is sharp. The strongest peak of energy loss can lie far higher. Over 8 eV ε₁ often grazes zero, so the plasmon can be many eV wide, and another zero could have counted. Its energy hasn't been tested against measurement."], "caution": "The crystal's structure or ground state is in some doubt; see the notes after the results.", "values": {"unscreened_plasma_energy_of_free_electrons_eV": 1.92, "lowest_plasmon_eV": 18.01, "interband_onset_eV": null, "reflectance_percent": {"450 nm": 52, "550 nm": 50, "633 nm": 54, "650 nm": 53}, "permittivity_at_633_nm": {"ε1": 1.9, "ε2": 22}, "dip_in_reflectance": {"wavelength_nm": 520, "reflectance_percent": 48}, "interband_ε2": {"0.5 eV": 83, "0.75 eV": 54, "1 eV": 17, "1.25 eV": 22, "1.5 eV": 22, "2 eV": 21, "3 eV": 13, "5 eV": 9.5}, "colour_CIELAB": {"L*": 77, "a*": 3, "b*": -1, "C*": 3}, "sunlight_absorbed_by_an_opaque_piece_percent": 47, "daylight_through_a_10_nm_film_percent": 25, "absorption_of_a_small_sphere_in_water_um2_per_um3": {"400 to 700 nm": 16, "700 to 1350 nm": 5.7}, "mean_interband_ε2_from_800_to_2500_nm": 38}, "structure": {"origin_choice": 2, "cell": {"a": 10.85}, "sites": [["Ni", "8a", 0.125, 0.125, 0.125], ["Rh", "16d", 0.5, 0.5, 0.5], ["Te", "32e", 0.2555, 0.2555, 0.2555]], "relaxed_in": "r²SCAN", "starting_structure": "a guess, made by putting other elements into another crystal's structure, and relaxing or resizing it with learned potentials"}, "ground_state": {"method": "r²SCAN", "program": "dft", "energy_above_hull_meV_per_atom": 0, "magnetic_order": "none"}, "notes_on_the_results": {"notes": ["The mean ε₁ first rises through zero at 0.22 eV, but with an ε₂ of 45 that is too damped to count as a plasmon. The lowest zero that is sharp, or has little loss, is the plasmon at 18.01 eV.", "Up to 8 eV, the mean ε₂ of the transitions between bands has local peaks of 98 at 0.6 eV and 9.5 at 5.0 eV. It is already over 1 at 0.3 eV, the lowest energy that is looked at, so no onset is given. A clear window, in which it stays under 1 just above the plasmon, is looked for only where the plasmon lies under 5 eV.", "Between 0.5 and 5 eV, a small sphere of it in water absorbs with its most prominent peak at 3.84 eV, where its cross-section for each volume is 59 μm² per μm³ and ε is −0.92 + 5.8i. The sphere's plasmon needs ε₁ near −3.5 and a small ε₂.", "The remaining notes are on the crystal's structure and ground state.", "Learned potentials relaxed some other structures of this formula and put them higher, and DFT didn't calculate them, so one may still be lower."]}, "run_times": {"this_property": ["r²SCAN single point with independent-particle optics (14 atoms, 6×6×6 k-mesh, 237 bands, k·p interpolation between the k-points): 1.9 min on 4 vCPUs (AMD EPYC)."]}}